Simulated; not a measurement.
{"formula": "CaNi4Ga4", "space_group": "P4_2/nmc", "property": "optical response and colour of a metal", "method": {"name": "r²SCAN", "program": "dft", "known_error": "In our tests on 21 metals, its reflectance near 633 nm missed the measured one by 4 percentage points in the median, but by 19 to 28 in copper, TiN and AuAl₂, and in an earlier test by 38 in VN."}, "notes": ["The spectrum is that of independent particles, without local fields or spin–orbit coupling. The free electrons' damping isn't calculated, but taken as 0.1 eV. The transitions between bands are smeared by 0.1 eV, and their lifetimes, which would smooth peaks and dips, are left out.", "A reflectance is a flat surface's at normal incidence, and the colour is that of its mirror reflection in daylight. They and ε are means over polarisations. The film is free-standing and has that mean ε, and the sunlight is AM1.5G. The sphere is far smaller than the wavelength, and a value for a range is a mean over photon energy. The dip is the lowest clear local minimum from 390 to 750 nm, and its place is only rough.", "The lowest plasmon is taken as the first energy at which ε₁ rises through zero with an ε₂ under 2, or under 5 if that zero is sharp. The strongest peak of energy loss can lie far higher. Over 8 eV ε₁ often grazes zero, so the plasmon can be many eV wide, and another zero could have counted. Its energy hasn't been tested against measurement."], "structure": {"origin_choice": 2, "cell": {"a": 5.602, "c": 8.396}, "sites": [["Ca", "2a", 0.75, 0.25, 0.75], ["Ni", "8g", 0.25, 0.0273, 0.6568], ["Ga", "8g", 0.25, 0.0304, 0.9447]], "relaxed_in": "r²SCAN", "starting_structure": "a calculated one from the Alexandria database"}, "values": {"unscreened_plasma_energy_of_free_electrons_eV": 4.27, "least_unscreened_plasma_energy_over_polarisations_eV": 4.0, "polarisation_of_plasmon_and_onset": "along c", "lowest_plasmon_eV": 14.37, "interband_onset_eV": null, "reflectance_percent": {"450 nm": 41, "550 nm": 49, "633 nm": 56, "650 nm": 57}, "permittivity_at_633_nm": {"ε1": -4.7, "ε2": 14}, "dip_in_reflectance": {"wavelength_nm": 430, "reflectance_percent": 39}, "interband_ε2": {"0.5 eV": 59, "0.75 eV": 39, "1 eV": 32, "1.25 eV": 25, "1.5 eV": 20, "2 eV": 13, "3 eV": 11, "5 eV": 7.5}, "plasmonic_quality_−ε1/ε2_at_633_nm": 0.35, "colour_CIELAB": {"L*": 76, "a*": 1, "b*": 9, "C*": 9}, "sunlight_absorbed_by_an_opaque_piece_percent": 40, "daylight_through_a_10_nm_film_percent": 34, "width_of_hyperbolic_range_eV": 0.0, "absorption_of_a_small_sphere_in_water_um2_per_um3": {"400 to 700 nm": 20, "700 to 1350 nm": 6.0}, "mean_interband_ε2_from_800_to_2500_nm": 33}, "ground_state": {"method": "r²SCAN", "program": "dft", "energy_above_hull_meV_per_atom": 84, "magnetic_order": "none"}, "notes_on_the_results": {"notes": ["The free electrons' plasma energy is 4.27 eV (4.0 across c and 4.8 along c). The plasmon is given for light polarised along c, where the crystal conducts best. That polarisation's ε₁ first rises through zero at 1.95 eV, but with an ε₂ of 13 that is too damped to count as a plasmon. The lowest zero that is sharp, or has little loss, is the plasmon at 14.37 eV.", "For light polarised along c, the ε₂ of the transitions between bands is already over 1 at 0.3 eV, the lowest energy that is looked at, so no onset is given. A clear window, in which it stays under 1 just above the plasmon, is looked for only where the plasmon lies under 5 eV.", "At 633 nm, by axis, ε is −7.2 + 14i across c and 0.13 + 13i along c. Depending on the polarisation, it reflects 60% across c and 46% along c, a contrast of 14 points.", "The absorption of a small sphere of it in water has no strong, clear peak between 0.5 and 5 eV, but rises to 65 μm² per μm³ by 5 eV. The sphere's plasmon needs ε₁ near −3.5 and a small ε₂.", "From 2.66 eV to 3.46 eV, ε₁ is negative for one polarisation and positive for another, and that is the widest of several such stretches. But to count as hyperbolic it has to be larger in size than ε₂ in both, and no such range is 0.05 eV wide. Within that stretch it comes nearest at 2.76 eV, where ε is 1.1 + 8.7i across c and −1.4 + 13i along c."]}, "run_times": {"this_property": ["r²SCAN single point with independent-particle optics (18 atoms, 216 k-points, 268 bands, k·p interpolation between the k-points): 5.2 min on 4 vCPUs (Intel Xeon)."]}}